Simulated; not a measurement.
{"formula": "SrAg2Ta2O7", "space_group": "Immm", "property": "electric field gradients and quadrupole couplings", "method": {"name": "r²SCAN", "program": "dft", "known_error": "In our tests on 74 crystals, 83 quadrupole couplings of various elements lay typically 10% from the measured ones, and within 25% four times in five, though small ones can be far off."}, "notes": ["The gradients are for atoms at rest. Vzz is the tensor's principal value of largest size. A coupling is the size of eQVzz/h, for the isotope's tabulated quadrupole moment Q (Stone, IAEA, INDC(NDS)-0833, 2021). A site's number counts its element's sites in the structure's order.", "Spin–orbit coupling is left out, which can move the gradients at and beside Ta. In our tests it moved some heavy elements' by next to nothing, and Bi's in Bi₂Se₃ by over half.", "The remaining notes are on the crystal's structure and ground state.", "r²SCAN puts Cu's and Ag's filled d levels too high, so such a compound's gap is typically 0.8 to 1.5 eV too narrow, and can close."], "caution": "Some of these results are doubtful; see the notes after them.", "structure": {"cell": {"a": 3.959, "b": 3.968, "c": 21.188}, "sites": [["Ag", "4i", 0, 0, 0.2464], ["Sr", "2b", 0, 0.5, 0.5], ["Ta", "4j", 0.5, 0, 0.4023], ["O", "2d", 0.5, 0, 0.5], ["O", "4i", 0, 0, 0.0884], ["O", "4i", 0, 0, 0.4119], ["O", "4j", 0.5, 0, 0.3127]], "relaxed_in": "r²SCAN", "starting_structure": "a calculated one from the Alexandria database"}, "values": {"sites": {"Ag": {"Vzz_1e21_V_per_m2": -2.37, "asymmetry": 0.97}, "Sr": {"Vzz_1e21_V_per_m2": -0.28, "asymmetry": 0.52, "isotope": "87Sr", "quadrupole_coupling_size_MHz": 2.05, "highest_NQR_line_MHz": 0.335}, "Ta": {"Vzz_1e21_V_per_m2": -7.65, "asymmetry": 0.23, "isotope": "181Ta", "quadrupole_coupling_size_MHz": 586, "highest_NQR_line_MHz": 125}, "O1": {"Vzz_1e21_V_per_m2": 2.9, "asymmetry": 0.09, "Vzz_axis": "along c (towards a neighbouring Ta)", "isotope": "17O", "quadrupole_coupling_size_MHz": 1.8, "highest_NQR_line_MHz": 0.538}, "O2": {"Vzz_1e21_V_per_m2": 2.59, "asymmetry": 0.4, "Vzz_axis": "along b (towards a neighbouring Ta)", "isotope": "17O", "quadrupole_coupling_size_MHz": 1.6, "highest_NQR_line_MHz": 0.466}, "O3": {"Vzz_1e21_V_per_m2": 2.54, "asymmetry": 0.5, "Vzz_axis": "along a (towards a neighbouring Ta)", "isotope": "17O", "quadrupole_coupling_size_MHz": 1.57, "highest_NQR_line_MHz": 0.452}, "O4": {"Vzz_1e21_V_per_m2": 0.56, "asymmetry": 0.24, "Vzz_axis": "along b", "isotope": "17O", "quadrupole_coupling_size_MHz": 0.346, "highest_NQR_line_MHz": 0.103}}}, "ground_state": {"method": "r²SCAN", "program": "dft", "energy_above_hull_meV_per_atom": 56, "magnetic_order": "none"}, "notes_on_the_results": {"notes": ["By Löwdin's projections, O1's p orbital along the axis of Vzz holds 1.62 electrons, and the two across it 1.70 each on average; O2's p orbital along the axis of Vzz holds 1.61 electrons, and the two across it 1.69 each on average; O3's p orbital along the axis of Vzz holds 1.61 electrons, and the two across it 1.69 each on average. These counts move charge from anions to cations, so they compare only between sites with like neighbours, and to about 0.03 electron. In our tests an imbalance of under 0.2 electron followed the gradient poorly.", "Where the asymmetry is near 1, Vzz's sign and axis say little."]}, "run_times": {"this_property": ["r²SCAN single point with electric field gradients (12 atoms, 240 k-points): 16 s on 4 vCPUs (AMD EPYC).", "r²SCAN single point (12 atoms, 240 k-points): 20 s on 4 vCPUs (AMD EPYC).", "Together these used 2.4 vCPU-minutes."]}}